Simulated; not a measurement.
{"series": "dissociative adsorption, as the face changes (reaction: SiH₄(g) → SiH₃* + H*; crystal: Si; cover of the other sites: H)", "what_changes": "the face", "about": "These values are gathered from the members' own records, and the series may have further members that aren't given here. A pair of members is compared in the methods that have both. The methods disagree on it if two put it in opposite orders, each by more than any stated margin, and it's otherwise too close to tell if one is within that margin. Signs are counted likewise. A percentage is null where the mean size is within the margin. Agreement between methods doesn't show that they're right.", "quantities": [{"quantity": "the barrier from the lowest earlier minimum on the surface to the saddle, in eV", "methods_and_checks": [{"for": ["(001)-2×1 with rebonded SB steps, at two neighbouring rebonded atoms at a step's foot (bare Si and bare Si)", "(001)-2×1 with unrebonded SB steps, at two neighbouring atoms of a step's edge (bare Si and bare Si)", "(111), at two neighbouring top atoms (bare Si and bare Si)"], "about": "Plane-wave PAW DFT on slabs in the DFT code, with no zero-point terms. A learned potential proposed the structures, r²SCAN+rVV10 converged them, and any other method is a single point on those. This sort of step missed our check against measurements. Against 3 measured activation energies of hydrides' and HCl's sticking on Si(001) and Ge(001), with zero-point terms added and the lowest of our mechanisms for each, r²SCAN+rVV10 was off by 0.33 eV on average (98% of their mean size), and too low in each. On the same structures the error was 0.26 eV (77%) in HSE06-D3(BJ), 0.21 eV (62%) in rev-vdW-DF2, 0.19 eV (57%) in RPBE. An apparent activation energy of sticking is only a rough measure of the saddle's energy from the gas. RPBE has no dispersion term, so can put a state that dispersion binds, as it does a large adsorbed molecule, far too high. The methods' agreement is therefore also counted without it."}, {"for": ["(001)-2×1, at the two atoms of one dimer (bare Si and bare Si)", "(110), at two bonded surface atoms (bare Si and bare Si)"], "about": "Plane-wave PAW DFT on slabs in the DFT code, with no zero-point terms. A learned potential proposed the structures, r²SCAN+rVV10 converged them, and any other method is a single point on those. This sort of step missed our check against measurements. Against 3 measured activation energies of hydrides' and HCl's sticking on Si(001) and Ge(001), with zero-point terms added and the lowest of our mechanisms for each, r²SCAN+rVV10 was off by 0.33 eV on average (98% of their mean size), and too low in each. On the same structures the error was 0.26 eV (77%) in HSE06-D3(BJ), 0.21 eV (62%) in rev-vdW-DF2, 0.19 eV (57%) in RPBE. An apparent activation energy of sticking is only a rough measure of the saddle's energy from the gas. RPBE has no dispersion term, so can put a state that dispersion binds, as it does a large adsorbed molecule, far too high. The methods' agreement is therefore also counted without it. A value “on a cluster” is a hybrid's on the slab, corrected to the named method on a cluster that is cut from it, and so isn't independent of that hybrid's."}], "members": [{"member": "(001)-2×1 with rebonded SB steps, at two neighbouring rebonded atoms at a step's foot (bare Si and bare Si)", "r²SCAN+rVV10": 0.12, "HSE06-D3(BJ)": 0.08, "rev-vdW-DF2": -0.06, "RPBE": -0.02}, {"member": "(001)-2×1 with unrebonded SB steps, at two neighbouring atoms of a step's edge (bare Si and bare Si)", "note": "Its own record lists a doubt.", "r²SCAN+rVV10": 0.17, "HSE06-D3(BJ)": 0.15, "rev-vdW-DF2": 0.06, "RPBE": 0.22}, {"member": "(001)-2×1, at the two atoms of one dimer (bare Si and bare Si)", "r²SCAN+rVV10": 0.2, "CCSD(T) on a cluster": 0.32, "HSE06-D3(BJ)": 0.21, "rev-vdW-DF2": 0.28, "RPBE": 0.27, "ωB97M-V on a cluster": 0.33}, {"member": "(110), at two bonded surface atoms (bare Si and bare Si)", "r²SCAN+rVV10": 0.33, "CCSD(T) on a cluster": 0.47, "HSE06-D3(BJ)": 0.36, "rev-vdW-DF2": 0.42, "RPBE": 0.34, "ωB97M-V on a cluster": 0.48}, {"member": "(111), at two neighbouring top atoms (bare Si and bare Si)", "r²SCAN+rVV10": 0.17, "HSE06-D3(BJ)": 0.18, "rev-vdW-DF2": 0.08, "RPBE": 0.1}], "agreement": {"margin": 0.03, "all methods but RPBE and CCSD(T) on a cluster and ωB97M-V on a cluster": {"on_each_member's_sign": {"agree": 4, "disagree": 1}, "on_each_pair's_order": {"agree": 7, "disagree": 0, "too_close_to_tell": 3}}, "all methods": {"on_each_member's_sign": {"agree": 4, "disagree": 1}, "on_each_pair's_order": {"agree": 7, "disagree": 0, "too_close_to_tell": 3}}, "HSE06-D3(BJ) against r²SCAN+rVV10": {"on_each_member's_sign": {"agree": 5, "disagree": 0}, "on_each_pair's_order": {"agree": 7, "disagree": 0, "too_close_to_tell": 3}, "mean_difference": -0.002, "mean_absolute_difference_as_percent_of_the_mean_size": 11.1, "mean_absolute_difference_in_changes_between_members_as_percent_of_their_mean_size": 37.8}, "rev-vdW-DF2 against r²SCAN+rVV10": {"on_each_member's_sign": {"agree": 4, "disagree": 1}, "on_each_pair's_order": {"agree": 7, "disagree": 0, "too_close_to_tell": 3}, "mean_difference": -0.042, "mean_absolute_difference_as_percent_of_the_mean_size": 55.6, "mean_absolute_difference_in_changes_between_members_as_percent_of_their_mean_size": 162.2}, "RPBE against r²SCAN+rVV10": {"on_each_member's_sign": {"agree": 4, "disagree": 0, "too_close_to_tell": 1}, "on_each_pair's_order": {"agree": 7, "disagree": 0, "too_close_to_tell": 3}, "mean_difference": -0.016, "mean_absolute_difference_as_percent_of_the_mean_size": 34.3, "mean_absolute_difference_in_changes_between_members_as_percent_of_their_mean_size": 120.0}, "CCSD(T) on a cluster against r²SCAN+rVV10": {"on_each_member's_sign": {"agree": 2, "disagree": 0}, "on_each_pair's_order": {"agree": 1, "disagree": 0}, "mean_difference": 0.13, "mean_absolute_difference_as_percent_of_the_mean_size": 49.1, "mean_absolute_difference_in_changes_between_members_as_percent_of_their_mean_size": 15.4}, "ωB97M-V on a cluster against r²SCAN+rVV10": {"on_each_member's_sign": {"agree": 2, "disagree": 0}, "on_each_pair's_order": {"agree": 1, "disagree": 0}, "mean_difference": 0.14, "mean_absolute_difference_as_percent_of_the_mean_size": 52.8, "mean_absolute_difference_in_changes_between_members_as_percent_of_their_mean_size": 15.4}}}, {"quantity": "the largest rise on the whole way from the reactants to the products, any desorption included, in eV", "methods_and_checks": [{"for": ["(001)-2×1 with rebonded SB steps, at two neighbouring rebonded atoms at a step's foot (bare Si and bare Si)", "(001)-2×1 with unrebonded SB steps, at two neighbouring atoms of a step's edge (bare Si and bare Si)", "(111), at two neighbouring top atoms (bare Si and bare Si)"], "about": "Plane-wave PAW DFT on slabs in the DFT code, with no zero-point terms. A learned potential proposed the structures, r²SCAN+rVV10 converged them, and any other method is a single point on those. This sort of step missed our check against measurements. Against 3 measured activation energies of hydrides' and HCl's sticking on Si(001) and Ge(001), with zero-point terms added and the lowest of our mechanisms for each, r²SCAN+rVV10 was off by 0.33 eV on average (98% of their mean size), and too low in each. On the same structures the error was 0.26 eV (77%) in HSE06-D3(BJ), 0.21 eV (62%) in rev-vdW-DF2, 0.19 eV (57%) in RPBE. An apparent activation energy of sticking is only a rough measure of the saddle's energy from the gas. RPBE has no dispersion term, so can put a state that dispersion binds, as it does a large adsorbed molecule, far too high. The methods' agreement is therefore also counted without it."}, {"for": ["(001)-2×1, at the two atoms of one dimer (bare Si and bare Si)", "(110), at two bonded surface atoms (bare Si and bare Si)"], "about": "Plane-wave PAW DFT on slabs in the DFT code, with no zero-point terms. A learned potential proposed the structures, r²SCAN+rVV10 converged them, and any other method is a single point on those. This sort of step missed our check against measurements. Against 3 measured activation energies of hydrides' and HCl's sticking on Si(001) and Ge(001), with zero-point terms added and the lowest of our mechanisms for each, r²SCAN+rVV10 was off by 0.33 eV on average (98% of their mean size), and too low in each. On the same structures the error was 0.26 eV (77%) in HSE06-D3(BJ), 0.21 eV (62%) in rev-vdW-DF2, 0.19 eV (57%) in RPBE. An apparent activation energy of sticking is only a rough measure of the saddle's energy from the gas. RPBE has no dispersion term, so can put a state that dispersion binds, as it does a large adsorbed molecule, far too high. The methods' agreement is therefore also counted without it. A value “on a cluster” is a hybrid's on the slab, corrected to the named method on a cluster that is cut from it, and so isn't independent of that hybrid's."}], "members": [{"member": "(001)-2×1 with rebonded SB steps, at two neighbouring rebonded atoms at a step's foot (bare Si and bare Si)", "r²SCAN+rVV10": 0.12, "HSE06-D3(BJ)": 0.08, "rev-vdW-DF2": 0.0, "RPBE": 0.11}, {"member": "(001)-2×1 with unrebonded SB steps, at two neighbouring atoms of a step's edge (bare Si and bare Si)", "note": "Its own record lists a doubt.", "r²SCAN+rVV10": 0.17, "HSE06-D3(BJ)": 0.15, "rev-vdW-DF2": 0.06, "RPBE": 0.39}, {"member": "(001)-2×1, at the two atoms of one dimer (bare Si and bare Si)", "r²SCAN+rVV10": 0.2, "CCSD(T) on a cluster": 0.32, "HSE06-D3(BJ)": 0.21, "rev-vdW-DF2": 0.28, "RPBE": 0.34, "ωB97M-V on a cluster": 0.33}, {"member": "(110), at two bonded surface atoms (bare Si and bare Si)", "r²SCAN+rVV10": 0.33, "CCSD(T) on a cluster": 0.47, "HSE06-D3(BJ)": 0.36, "rev-vdW-DF2": 0.42, "RPBE": 0.48, "ωB97M-V on a cluster": 0.48}, {"member": "(111), at two neighbouring top atoms (bare Si and bare Si)", "r²SCAN+rVV10": 0.17, "HSE06-D3(BJ)": 0.18, "rev-vdW-DF2": 0.08, "RPBE": 0.19}], "agreement": {"margin": 0.03, "all methods but RPBE and CCSD(T) on a cluster and ωB97M-V on a cluster": {"on_each_member's_sign": {"agree": 4, "disagree": 0, "too_close_to_tell": 1}, "on_each_pair's_order": {"agree": 7, "disagree": 0, "too_close_to_tell": 3}}, "all methods": {"on_each_member's_sign": {"agree": 4, "disagree": 0, "too_close_to_tell": 1}, "on_each_pair's_order": {"agree": 7, "disagree": 1, "too_close_to_tell": 2}}, "HSE06-D3(BJ) against r²SCAN+rVV10": {"on_each_member's_sign": {"agree": 5, "disagree": 0}, "on_each_pair's_order": {"agree": 7, "disagree": 0, "too_close_to_tell": 3}, "mean_difference": -0.002, "mean_absolute_difference_as_percent_of_the_mean_size": 11.1, "mean_absolute_difference_in_changes_between_members_as_percent_of_their_mean_size": 37.8}, "rev-vdW-DF2 against r²SCAN+rVV10": {"on_each_member's_sign": {"agree": 4, "disagree": 0, "too_close_to_tell": 1}, "on_each_pair's_order": {"agree": 7, "disagree": 0, "too_close_to_tell": 3}, "mean_difference": -0.03, "mean_absolute_difference_as_percent_of_the_mean_size": 49.5, "mean_absolute_difference_in_changes_between_members_as_percent_of_their_mean_size": 135.6}, "RPBE against r²SCAN+rVV10": {"on_each_member's_sign": {"agree": 5, "disagree": 0}, "on_each_pair's_order": {"agree": 7, "disagree": 0, "too_close_to_tell": 3}, "mean_difference": 0.104, "mean_absolute_difference_as_percent_of_the_mean_size": 54.5, "mean_absolute_difference_in_changes_between_members_as_percent_of_their_mean_size": 131.1}, "CCSD(T) on a cluster against r²SCAN+rVV10": {"on_each_member's_sign": {"agree": 2, "disagree": 0}, "on_each_pair's_order": {"agree": 1, "disagree": 0}, "mean_difference": 0.13, "mean_absolute_difference_as_percent_of_the_mean_size": 49.1, "mean_absolute_difference_in_changes_between_members_as_percent_of_their_mean_size": 15.4}, "ωB97M-V on a cluster against r²SCAN+rVV10": {"on_each_member's_sign": {"agree": 2, "disagree": 0}, "on_each_pair's_order": {"agree": 1, "disagree": 0}, "mean_difference": 0.14, "mean_absolute_difference_as_percent_of_the_mean_size": 52.8, "mean_absolute_difference_in_changes_between_members_as_percent_of_their_mean_size": 15.4}}}, {"quantity": "the saddle's energy from the gas, in eV", "methods_and_checks": [{"for": ["(001)-2×1 with rebonded SB steps, at two neighbouring rebonded atoms at a step's foot (bare Si and bare Si)", "(001)-2×1 with unrebonded SB steps, at two neighbouring atoms of a step's edge (bare Si and bare Si)", "(111), at two neighbouring top atoms (bare Si and bare Si)"], "about": "Plane-wave PAW DFT on slabs in the DFT code, with no zero-point terms. A learned potential proposed the structures, r²SCAN+rVV10 converged them, and any other method is a single point on those. This sort of step missed our check against measurements. Against 3 measured activation energies of hydrides' and HCl's sticking on Si(001) and Ge(001), with zero-point terms added and the lowest of our mechanisms for each, r²SCAN+rVV10 was off by 0.33 eV on average (98% of their mean size), and too low in each. On the same structures the error was 0.26 eV (77%) in HSE06-D3(BJ), 0.21 eV (62%) in rev-vdW-DF2, 0.19 eV (57%) in RPBE. An apparent activation energy of sticking is only a rough measure of the saddle's energy from the gas. RPBE has no dispersion term, so can put a state that dispersion binds, as it does a large adsorbed molecule, far too high. The methods' agreement is therefore also counted without it."}, {"for": ["(001)-2×1, at the two atoms of one dimer (bare Si and bare Si)", "(110), at two bonded surface atoms (bare Si and bare Si)"], "about": "Plane-wave PAW DFT on slabs in the DFT code, with no zero-point terms. A learned potential proposed the structures, r²SCAN+rVV10 converged them, and any other method is a single point on those. This sort of step missed our check against measurements. Against 3 measured activation energies of hydrides' and HCl's sticking on Si(001) and Ge(001), with zero-point terms added and the lowest of our mechanisms for each, r²SCAN+rVV10 was off by 0.33 eV on average (98% of their mean size), and too low in each. On the same structures the error was 0.26 eV (77%) in HSE06-D3(BJ), 0.21 eV (62%) in rev-vdW-DF2, 0.19 eV (57%) in RPBE. An apparent activation energy of sticking is only a rough measure of the saddle's energy from the gas. RPBE has no dispersion term, so can put a state that dispersion binds, as it does a large adsorbed molecule, far too high. The methods' agreement is therefore also counted without it. A value “on a cluster” is a hybrid's on the slab, corrected to the named method on a cluster that is cut from it, and so isn't independent of that hybrid's."}], "members": [{"member": "(001)-2×1 with rebonded SB steps, at two neighbouring rebonded atoms at a step's foot (bare Si and bare Si)", "r²SCAN+rVV10": -0.09, "HSE06-D3(BJ)": -0.23, "rev-vdW-DF2": -0.29, "RPBE": 0.09}, {"member": "(001)-2×1 with unrebonded SB steps, at two neighbouring atoms of a step's edge (bare Si and bare Si)", "note": "Its own record lists a doubt.", "r²SCAN+rVV10": -0.04, "HSE06-D3(BJ)": -0.18, "rev-vdW-DF2": -0.23, "RPBE": 0.39}, {"member": "(001)-2×1, at the two atoms of one dimer (bare Si and bare Si)", "r²SCAN+rVV10": -0.1, "CCSD(T) on a cluster": 0.08, "HSE06-D3(BJ)": -0.2, "rev-vdW-DF2": 0.0, "RPBE": 0.34, "ωB97M-V on a cluster": -0.03}, {"member": "(110), at two bonded surface atoms (bare Si and bare Si)", "r²SCAN+rVV10": -0.03, "CCSD(T) on a cluster": 0.15, "HSE06-D3(BJ)": -0.1, "rev-vdW-DF2": 0.09, "RPBE": 0.48, "ωB97M-V on a cluster": 0.08}, {"member": "(111), at two neighbouring top atoms (bare Si and bare Si)", "r²SCAN+rVV10": -0.03, "HSE06-D3(BJ)": -0.14, "rev-vdW-DF2": -0.27, "RPBE": 0.19}], "agreement": {"margin": 0.03, "all methods but RPBE and CCSD(T) on a cluster and ωB97M-V on a cluster": {"on_each_member's_sign": {"agree": 2, "disagree": 1, "too_close_to_tell": 2}, "on_each_pair's_order": {"agree": 3, "disagree": 3, "too_close_to_tell": 4}}, "all methods": {"on_each_member's_sign": {"agree": 0, "disagree": 5}, "on_each_pair's_order": {"agree": 3, "disagree": 3, "too_close_to_tell": 4}}, "HSE06-D3(BJ) against r²SCAN+rVV10": {"on_each_member's_sign": {"agree": 3, "disagree": 0, "too_close_to_tell": 2}, "on_each_pair's_order": {"agree": 5, "disagree": 0, "too_close_to_tell": 5}, "mean_difference": -0.112, "mean_absolute_difference_as_percent_of_the_mean_size": 193.1, "mean_absolute_difference_in_changes_between_members_as_percent_of_their_mean_size": 90.0}, "rev-vdW-DF2 against r²SCAN+rVV10": {"on_each_member's_sign": {"agree": 2, "disagree": 0, "too_close_to_tell": 3}, "on_each_pair's_order": {"agree": 3, "disagree": 2, "too_close_to_tell": 5}, "mean_difference": -0.082, "mean_absolute_difference_as_percent_of_the_mean_size": 293.1, "mean_absolute_difference_in_changes_between_members_as_percent_of_their_mean_size": 510.0}, "RPBE against r²SCAN+rVV10": {"on_each_member's_sign": {"agree": 0, "disagree": 3, "too_close_to_tell": 2}, "on_each_pair's_order": {"agree": 5, "disagree": 1, "too_close_to_tell": 4}, "mean_difference": 0.356, "mean_absolute_difference_as_percent_of_the_mean_size": 613.8, "mean_absolute_difference_in_changes_between_members_as_percent_of_their_mean_size": 440.0}, "CCSD(T) on a cluster against r²SCAN+rVV10": {"on_each_member's_sign": {"agree": 0, "disagree": 1, "too_close_to_tell": 1}, "on_each_pair's_order": {"agree": 1, "disagree": 0}, "mean_difference": 0.18, "mean_absolute_difference_as_percent_of_the_mean_size": 276.9, "mean_absolute_difference_in_changes_between_members_as_percent_of_their_mean_size": 0.0}, "ωB97M-V on a cluster against r²SCAN+rVV10": {"on_each_member's_sign": {"agree": 0, "disagree": 0, "too_close_to_tell": 2}, "on_each_pair's_order": {"agree": 1, "disagree": 0}, "mean_difference": 0.09, "mean_absolute_difference_as_percent_of_the_mean_size": 138.5, "mean_absolute_difference_in_changes_between_members_as_percent_of_their_mean_size": 57.1}}}, {"quantity": "the adsorption energy, in eV", "methods_and_checks": [{"for": ["(001)-2×1 with rebonded SB steps, at two neighbouring rebonded atoms at a step's foot (bare Si and bare Si)", "(001)-2×1 with unrebonded SB steps, at two neighbouring atoms of a step's edge (bare Si and bare Si)", "(111), at two neighbouring top atoms (bare Si and bare Si)"], "about": "Plane-wave PAW DFT on slabs in the DFT code, with no zero-point terms. A learned potential proposed the structures, r²SCAN+rVV10 converged them, and any other method is a single point on those. This sort of step missed our check against measurements. Against 3 measured activation energies of hydrides' and HCl's sticking on Si(001) and Ge(001), with zero-point terms added and the lowest of our mechanisms for each, r²SCAN+rVV10 was off by 0.33 eV on average (98% of their mean size), and too low in each. On the same structures the error was 0.26 eV (77%) in HSE06-D3(BJ), 0.21 eV (62%) in rev-vdW-DF2, 0.19 eV (57%) in RPBE. An apparent activation energy of sticking is only a rough measure of the saddle's energy from the gas. RPBE has no dispersion term, so can put a state that dispersion binds, as it does a large adsorbed molecule, far too high. The methods' agreement is therefore also counted without it."}, {"for": ["(001)-2×1, at the two atoms of one dimer (bare Si and bare Si)", "(110), at two bonded surface atoms (bare Si and bare Si)"], "about": "Plane-wave PAW DFT on slabs in the DFT code, with no zero-point terms. A learned potential proposed the structures, r²SCAN+rVV10 converged them, and any other method is a single point on those. This sort of step missed our check against measurements. Against 3 measured activation energies of hydrides' and HCl's sticking on Si(001) and Ge(001), with zero-point terms added and the lowest of our mechanisms for each, r²SCAN+rVV10 was off by 0.33 eV on average (98% of their mean size), and too low in each. On the same structures the error was 0.26 eV (77%) in HSE06-D3(BJ), 0.21 eV (62%) in rev-vdW-DF2, 0.19 eV (57%) in RPBE. An apparent activation energy of sticking is only a rough measure of the saddle's energy from the gas. RPBE has no dispersion term, so can put a state that dispersion binds, as it does a large adsorbed molecule, far too high. The methods' agreement is therefore also counted without it. A value “on a cluster” is a hybrid's on the slab, corrected to the named method on a cluster that is cut from it, and so isn't independent of that hybrid's."}], "members": [{"member": "(001)-2×1 with rebonded SB steps, at two neighbouring rebonded atoms at a step's foot (bare Si and bare Si)", "r²SCAN+rVV10": -0.21, "HSE06-D3(BJ)": -0.31, "rev-vdW-DF2": -0.23, "RPBE": 0.11}, {"member": "(001)-2×1 with unrebonded SB steps, at two neighbouring atoms of a step's edge (bare Si and bare Si)", "note": "Its own record lists a doubt.", "r²SCAN+rVV10": -0.21, "HSE06-D3(BJ)": -0.33, "rev-vdW-DF2": -0.22, "RPBE": 0.18}, {"member": "(001)-2×1, at the two atoms of one dimer (bare Si and bare Si)", "r²SCAN+rVV10": -0.3, "CCSD(T) on a cluster": -0.24, "HSE06-D3(BJ)": -0.41, "rev-vdW-DF2": -0.29, "RPBE": 0.07, "ωB97M-V on a cluster": -0.36}, {"member": "(110), at two bonded surface atoms (bare Si and bare Si)", "r²SCAN+rVV10": -0.36, "CCSD(T) on a cluster": -0.32, "HSE06-D3(BJ)": -0.46, "rev-vdW-DF2": -0.33, "RPBE": 0.14, "ωB97M-V on a cluster": -0.4}, {"member": "(111), at two neighbouring top atoms (bare Si and bare Si)", "r²SCAN+rVV10": -0.2, "HSE06-D3(BJ)": -0.32, "rev-vdW-DF2": -0.24, "RPBE": 0.11}], "agreement": {"margin": 0.03, "all methods but RPBE and CCSD(T) on a cluster and ωB97M-V on a cluster": {"on_each_member's_sign": {"agree": 5, "disagree": 0}, "on_each_pair's_order": {"agree": 7, "disagree": 0, "too_close_to_tell": 3}}, "all methods": {"on_each_member's_sign": {"agree": 0, "disagree": 5}, "on_each_pair's_order": {"agree": 4, "disagree": 1, "too_close_to_tell": 5}}, "HSE06-D3(BJ) against r²SCAN+rVV10": {"on_each_member's_sign": {"agree": 5, "disagree": 0}, "on_each_pair's_order": {"agree": 7, "disagree": 0, "too_close_to_tell": 3}, "mean_difference": -0.11, "mean_absolute_difference_as_percent_of_the_mean_size": 43.0, "mean_absolute_difference_in_changes_between_members_as_percent_of_their_mean_size": 14.6}, "rev-vdW-DF2 against r²SCAN+rVV10": {"on_each_member's_sign": {"agree": 5, "disagree": 0}, "on_each_pair's_order": {"agree": 7, "disagree": 0, "too_close_to_tell": 3}, "mean_difference": -0.006, "mean_absolute_difference_as_percent_of_the_mean_size": 8.6, "mean_absolute_difference_in_changes_between_members_as_percent_of_their_mean_size": 41.5}, "RPBE against r²SCAN+rVV10": {"on_each_member's_sign": {"agree": 0, "disagree": 5}, "on_each_pair's_order": {"agree": 4, "disagree": 1, "too_close_to_tell": 5}, "mean_difference": 0.378, "mean_absolute_difference_as_percent_of_the_mean_size": 147.7, "mean_absolute_difference_in_changes_between_members_as_percent_of_their_mean_size": 109.8}, "CCSD(T) on a cluster against r²SCAN+rVV10": {"on_each_member's_sign": {"agree": 2, "disagree": 0}, "on_each_pair's_order": {"agree": 1, "disagree": 0}, "mean_difference": 0.05, "mean_absolute_difference_as_percent_of_the_mean_size": 15.2, "mean_absolute_difference_in_changes_between_members_as_percent_of_their_mean_size": 33.3}, "ωB97M-V on a cluster against r²SCAN+rVV10": {"on_each_member's_sign": {"agree": 2, "disagree": 0}, "on_each_pair's_order": {"agree": 1, "disagree": 0}, "mean_difference": -0.05, "mean_absolute_difference_as_percent_of_the_mean_size": 15.2, "mean_absolute_difference_in_changes_between_members_as_percent_of_their_mean_size": 33.3}}}, {"quantity": "the reaction energy, in eV", "methods_and_checks": [{"for": ["(001)-2×1 with rebonded SB steps, at two neighbouring rebonded atoms at a step's foot (bare Si and bare Si)", "(001)-2×1 with unrebonded SB steps, at two neighbouring atoms of a step's edge (bare Si and bare Si)", "(111), at two neighbouring top atoms (bare Si and bare Si)"], "about": "Plane-wave PAW DFT on slabs in the DFT code, with no zero-point terms. A learned potential proposed the structures, r²SCAN+rVV10 converged them, and any other method is a single point on those. This sort of step missed our check against measurements. Against 3 measured activation energies of hydrides' and HCl's sticking on Si(001) and Ge(001), with zero-point terms added and the lowest of our mechanisms for each, r²SCAN+rVV10 was off by 0.33 eV on average (98% of their mean size), and too low in each. On the same structures the error was 0.26 eV (77%) in HSE06-D3(BJ), 0.21 eV (62%) in rev-vdW-DF2, 0.19 eV (57%) in RPBE. An apparent activation energy of sticking is only a rough measure of the saddle's energy from the gas. RPBE has no dispersion term, so can put a state that dispersion binds, as it does a large adsorbed molecule, far too high. The methods' agreement is therefore also counted without it."}, {"for": ["(001)-2×1, at the two atoms of one dimer (bare Si and bare Si)", "(110), at two bonded surface atoms (bare Si and bare Si)"], "about": "Plane-wave PAW DFT on slabs in the DFT code, with no zero-point terms. A learned potential proposed the structures, r²SCAN+rVV10 converged them, and any other method is a single point on those. This sort of step missed our check against measurements. Against 3 measured activation energies of hydrides' and HCl's sticking on Si(001) and Ge(001), with zero-point terms added and the lowest of our mechanisms for each, r²SCAN+rVV10 was off by 0.33 eV on average (98% of their mean size), and too low in each. On the same structures the error was 0.26 eV (77%) in HSE06-D3(BJ), 0.21 eV (62%) in rev-vdW-DF2, 0.19 eV (57%) in RPBE. An apparent activation energy of sticking is only a rough measure of the saddle's energy from the gas. RPBE has no dispersion term, so can put a state that dispersion binds, as it does a large adsorbed molecule, far too high. The methods' agreement is therefore also counted without it. A value “on a cluster” is a hybrid's on the slab, corrected to the named method on a cluster that is cut from it, and so isn't independent of that hybrid's."}], "members": [{"member": "(001)-2×1 with rebonded SB steps, at two neighbouring rebonded atoms at a step's foot (bare Si and bare Si)", "r²SCAN+rVV10": -2.49, "HSE06-D3(BJ)": -2.62, "rev-vdW-DF2": -2.47, "RPBE": -2.1}, {"member": "(001)-2×1 with unrebonded SB steps, at two neighbouring atoms of a step's edge (bare Si and bare Si)", "note": "Its own record lists a doubt.", "r²SCAN+rVV10": -2.29, "HSE06-D3(BJ)": -2.45, "rev-vdW-DF2": -2.28, "RPBE": -1.69}, {"member": "(001)-2×1, at the two atoms of one dimer (bare Si and bare Si)", "r²SCAN+rVV10": -2.36, "CCSD(T) on a cluster": -2.33, "HSE06-D3(BJ)": -2.45, "rev-vdW-DF2": -2.15, "RPBE": -1.8, "ωB97M-V on a cluster": -2.38}, {"member": "(110), at two bonded surface atoms (bare Si and bare Si)", "r²SCAN+rVV10": -2.36, "CCSD(T) on a cluster": -2.35, "HSE06-D3(BJ)": -2.44, "rev-vdW-DF2": -2.13, "RPBE": -1.68, "ωB97M-V on a cluster": -2.35}, {"member": "(111), at two neighbouring top atoms (bare Si and bare Si)", "r²SCAN+rVV10": -2.5, "HSE06-D3(BJ)": -2.63, "rev-vdW-DF2": -2.51, "RPBE": -2.06}], "agreement": {"margin": 0.03, "all methods but RPBE and CCSD(T) on a cluster and ωB97M-V on a cluster": {"on_each_member's_sign": {"agree": 5, "disagree": 0}, "on_each_pair's_order": {"agree": 6, "disagree": 2, "too_close_to_tell": 2}}, "all methods": {"on_each_member's_sign": {"agree": 5, "disagree": 0}, "on_each_pair's_order": {"agree": 6, "disagree": 3, "too_close_to_tell": 1}}, "HSE06-D3(BJ) against r²SCAN+rVV10": {"on_each_member's_sign": {"agree": 5, "disagree": 0}, "on_each_pair's_order": {"agree": 6, "disagree": 0, "too_close_to_tell": 4}, "mean_difference": -0.118, "mean_absolute_difference_as_percent_of_the_mean_size": 4.9, "mean_absolute_difference_in_changes_between_members_as_percent_of_their_mean_size": 36.4}, "rev-vdW-DF2 against r²SCAN+rVV10": {"on_each_member's_sign": {"agree": 5, "disagree": 0}, "on_each_pair's_order": {"agree": 6, "disagree": 2, "too_close_to_tell": 2}, "mean_difference": 0.092, "mean_absolute_difference_as_percent_of_the_mean_size": 4.0, "mean_absolute_difference_in_changes_between_members_as_percent_of_their_mean_size": 123.6}, "RPBE against r²SCAN+rVV10": {"on_each_member's_sign": {"agree": 5, "disagree": 0}, "on_each_pair's_order": {"agree": 7, "disagree": 0, "too_close_to_tell": 3}, "mean_difference": 0.534, "mean_absolute_difference_as_percent_of_the_mean_size": 22.3, "mean_absolute_difference_in_changes_between_members_as_percent_of_their_mean_size": 134.5}, "CCSD(T) on a cluster against r²SCAN+rVV10": {"on_each_member's_sign": {"agree": 2, "disagree": 0}, "on_each_pair's_order": {"agree": 0, "disagree": 0, "too_close_to_tell": 1}, "mean_difference": 0.02, "mean_absolute_difference_as_percent_of_the_mean_size": 0.8, "mean_absolute_difference_in_changes_between_members_as_percent_of_their_mean_size": null}, "ωB97M-V on a cluster against r²SCAN+rVV10": {"on_each_member's_sign": {"agree": 2, "disagree": 0}, "on_each_pair's_order": {"agree": 0, "disagree": 0, "too_close_to_tell": 1}, "mean_difference": -0.005, "mean_absolute_difference_as_percent_of_the_mean_size": 0.6, "mean_absolute_difference_in_changes_between_members_as_percent_of_their_mean_size": null}}}]}